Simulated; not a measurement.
{"formula": "KNaSnS2", "space_group": "C2/m", "property": "electric field gradients and quadrupole couplings", "method": {"name": "r²SCAN+rVV10", "program": "dft", "known_error": "In our tests on 74 crystals, 83 quadrupole couplings of various elements lay typically 10% from the measured ones, and within 25% four times in five, though small ones can be far off."}, "notes": ["The gradients are for atoms at rest. Vzz is the tensor's principal value of largest size. A coupling is the size of eQVzz/h, for the isotope's tabulated quadrupole moment Q (Stone, IAEA, INDC(NDS)-0833, 2021). A site's number counts its element's sites in the structure's order.", "Spin–orbit coupling is left out, which can move the gradients at and beside Sn. In our tests it moved some heavy elements' by next to nothing, and Bi's in Bi₂Se₃ by over half.", "The remaining notes are on the crystal's structure and ground state.", "The gap in r²SCAN+rVV10 is typically 20 to 30% too narrow, by our tests."], "caution": "The crystal's structure or ground state is in some doubt; see the notes after the results.", "values": {"sites": {"K": {"Vzz_1e21_V_per_m2": -0.9, "asymmetry": 0.44, "isotope": "39K", "quadrupole_coupling_size_MHz": 1.31, "highest_NQR_line_MHz": 0.677}, "Na": {"Vzz_1e21_V_per_m2": 0.21, "asymmetry": 0.42, "Vzz_axis": "towards a neighbouring S", "isotope": "23Na", "quadrupole_coupling_size_MHz": 0.533, "highest_NQR_line_MHz": 0.275}, "Sn": {"Vzz_1e21_V_per_m2": -23.9, "asymmetry": 0.28}, "S1": {"Vzz_1e21_V_per_m2": -10.7, "asymmetry": 0.56, "isotope": "33S", "quadrupole_coupling_size_MHz": 18.0, "highest_NQR_line_MHz": 9.45}, "S2": {"Vzz_1e21_V_per_m2": 11.6, "asymmetry": 0.24, "isotope": "33S", "quadrupole_coupling_size_MHz": 19.4, "highest_NQR_line_MHz": 9.81}}}, "structure": {"cell": {"a": 20.026, "b": 3.94, "c": 7.206, "beta": 103.07}, "sites": [["K", "4i", 0.0678, 0, 0.2871], ["Na", "4i", 0.2507, 0, 0.7324], ["Sn", "4i", 0.4017, 0, 0.2048], ["S", "4i", 0.161, 0, 0.9978], ["S", "4i", 0.3381, 0, 0.4555]], "relaxed_in": "r²SCAN+rVV10", "starting_structure": "a calculated one from the Alexandria database"}, "ground_state": {"method": "r²SCAN+rVV10", "program": "dft", "energy_above_hull_meV_per_atom": 59, "magnetic_order": "none"}, "notes_on_the_results": {"notes": ["The remaining notes are on the crystal's structure and ground state.", "The crystal's relaxation moved far from the starting structure."]}, "run_times": {"this_property": ["r²SCAN+rVV10 single point with electric field gradients (10 atoms, 150 k-points): 7 s on 16 vCPUs (Intel Xeon)."]}}